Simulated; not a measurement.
{"formula": "Y6CoPd2", "space_group": "P2_1/c", "property": "electric field gradients and quadrupole couplings", "method": {"name": "r²SCAN", "program": "our DFT code", "known_error": "In our tests on 74 crystals, 83 quadrupole couplings of various elements lay typically 10% from the measured ones, and within 25% four times in five, though small ones can be far off."}, "notes": ["The gradients are for atoms at rest. Vzz is the tensor's principal value of largest size. A coupling is the size of eQVzz/h, for the isotope's tabulated quadrupole moment Q (Stone, IAEA, INDC(NDS)-0833, 2021). A site's number counts its element's sites in the structure's order.", "The gradient at Pd is what is left of large parts that cancel. In our repeats of gradients over 0.3 × 10²¹ V/m² that passed our other checks, our DFT code's and VASP's sizes differed by over a quarter at 3 of 36 sites of Pd and 12 of 55 of Pt.", "The remaining notes are on the crystal's structure and ground state.", "r²SCAN puts the magnetic metals Cr, Fe and Co too low in energy beside many of their compounds, so one that has been made can seem unstable, most of all where that element is among its competing phases."], "caution": "Some of these results are doubtful; see the notes after them.", "structure": {"cell": {"a": 6.552, "b": 7.268, "c": 11.815, "beta": 123.08}, "sites": [["Y", "4e", 0.1088, 0.1829, 0.4354], ["Y", "4e", 0.2666, 0.6764, 0.4336], ["Y", "4e", 0.3911, 0.0362, 0.2485], ["Co", "2a", 0, 0, 0], ["Pd", "4e", 0.1932, 0.1132, 0.7471]], "relaxed_in": "r²SCAN", "starting_structure": "a calculated one from the Alexandria database"}, "values": {"sites": {"Y1": {"Vzz_1e21_V_per_m2": 3.03, "asymmetry": 0.47}, "Y2": {"Vzz_1e21_V_per_m2": 1.16, "asymmetry": 0.49}, "Y3": {"Vzz_1e21_V_per_m2": 4.26, "asymmetry": 0.65}, "Co": {"Vzz_1e21_V_per_m2": -0.81, "asymmetry": 0.94, "Vzz_axis": "towards a neighbouring Y", "isotope": "59Co", "quadrupole_coupling_size_MHz": 8.24, "highest_NQR_line_MHz": 1.6}, "Pd": {"Vzz_1e21_V_per_m2": -8.06, "asymmetry": 0.95, "isotope": "105Pd", "quadrupole_coupling_size_MHz": 129, "highest_NQR_line_MHz": 34.3}}}, "ground_state": {"method": "r²SCAN", "program": "our DFT code", "energy_above_hull_meV_per_atom": 48, "magnetic_order": "none"}, "notes_on_the_results": {"notes": ["By Löwdin's projections, Co's d orbitals hold 8.05 electrons, and dxy + dx²−y² − (dxz + dyz)/2 − dz² is +0.01, with z along the axis of Vzz. These counts move charge from anions to cations, so they compare only between sites with like neighbours, and to about 0.03 electron. A positive imbalance makes Vzz more positive, but uneven p orbitals, which aren't counted, often outweigh it.", "At Y1, Y2, Y3 and Pd, a coarser mesh of k-points may change the gradient by up to a quarter, or by 0.04 × 10²¹ V/m² where it is small.", "Where the asymmetry is near 1, Vzz's sign and axis say little."]}, "run_times": {"this_property": ["Our DFT code, r²SCAN single point with electric field gradients, 2 runs (18 atoms): 34 s (200 k-points) and 49 s (420 k-points) on 16 vCPUs (Intel Xeon).", "Our DFT code, r²SCAN single point (18 atoms, 200 k-points): 37 s on 16 vCPUs (Intel Xeon).", "Together these used 32 vCPU-minutes."]}}